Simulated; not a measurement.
{"material": "amorphous SiO₂/largely crystalline HfO₂ with an oxide layer of 50% Gd and 50% Ta", "family": "dipole layers between amorphous silica and largely crystalline hafnia", "design": {"dopant": "Gd", "codopant": "Ta", "share": 50}, "added_cations_1e14_per_cm2": {"Gd": 3.63, "Ta": 3.63}, "method": "Learned potentials made this structure. NEP89 quenched the two films, and PET-MAD relaxed them, and then, with every mass set to 25 u, melted the middle of the stack at 5000 K, held it at 3200 K for 4.5 ps, cooled it to 1400 K in 9 ps and then to 100 K, and relaxed it. r²SCAN in VASP at 420 eV (PAW, Γ point, dipole correction) then relaxed it for up to 12 steps, towards 0.12 eV/Å. Atoms tagged 0 stayed where the potentials put them, and those tagged 2 moved as one body. A threshold shift is the vacuum step of a blank, which is the same stack with a layer of HfO₂, less this stack's. The learned potential is poor for open 4f shells, so it melted Y in place of Gd, and only the DFT relaxation tells the two apart. There Gd is trivalent, with its 4f electrons held in the core, so their levels are left out of the gap. Our DFT code has no PAW file of Eu, Gd or Yb with 4f in the core, so VASP calculated these cells. The undoped ones are our DFT code's.", "check_against_measurements": "This method missed its check: for six elements, differences between mean shifts were 0.32 V off, where 0.25 was allowed and predicting no change gives 0.44. That supports a large change's direction, and not its size. The other quantities are unchecked. Measured with Gd alone, in other stacks: about −0.35 V from a cap of unknown dose, though +0.11 V without the gate's silicon overlayer (Caraveo-Frescas et al., Applied Physics Letters, 2012).", "limits": "There is no silicon channel, gate metal or fixed charge, and the layer was put at the interface by hand. The potentials have no explicit long-range electrostatics. PET-MAD's energies favour large dipoles more than r²SCAN's do, so it probably exaggerates differences between layers. The slab's free faces can set its gap. The melt's height is fixed by an assumed volume for each oxide, which the added thickness mostly repeats.", "note": "This is one small glass. Its step scatters from glass to glass by 0.6 to 1.2 V, depending on the layer, so only the mean of many is a prediction. A state's shares are of its weight inside VASP's PAW spheres, and another division would give other shares.", "zero_of_the_shifts": "The blank only adds HfO₂ to HfO₂, which should shift nothing, yet its vacuum step lies 0.26 ± 0.05 V from that of the stack with no layer, for an unknown cause. So the zero of these shifts is unsure by about that much, and those from the blank were mostly more negative than the measured ones. This layer's mean shift is negative from the blank and positive from the stack with no layer, so the calculation doesn't show which way it moves a threshold.", "threshold_shift_of_all_cells_V": {"mean": -0.164, "standard_error": 0.07, "cells": 128, "mean_from_the_stack_with_no_layer": 0.1}, "r2SCAN": {"vacuum_step_hafnia_less_silica_eV": -1.467, "slab_gap_eV": 4.254, "highest_filled_state_shares": {"O": 0.96, "Si": 0.01, "Hf": 0.01, "Ta": 0.0, "Gd": 0.02}, "lowest_empty_state_shares": {"O": 0.14, "Si": 0.0, "Hf": 0.8, "Ta": 0.06, "Gd": 0.0}, "threshold_shift_V": 0.469, "largest_force_left_eV_per_angstrom": 0.26, "dopants": {"Gd": {"effective_coordination_number": 5.33, "oxygen_bond_angstrom": 2.275, "share_of_its_oxygens_on_Si": 0.28, "share_of_its_oxygens_on_Hf": 0.39}, "Ta": {"effective_coordination_number": 4.78, "oxygen_bond_angstrom": 1.935, "share_of_its_oxygens_on_Si": 0.29, "share_of_its_oxygens_on_Hf": 0.43}}, "Si_O_Si_bridges": 42, "oxygens_on_one_Si": 12, "O_O_bonds": 0}, "structure_from_the_learned_potentials": {"cell_angstrom": [10.5, 10.5, 29.0], "elements": "O O Si Si Si Si O Si O O O Si O O O O O O O O Si Si Si Si O O O O O O O Si O O O O O O Si O Si O O O Si Si Si Si O O Si Si Si O O O Si O O O O O O Si Si Si O O O O O O Hf O O O Hf O Hf O O Hf Hf O Hf O O O O Hf O Hf Hf O O O O O O O O O O O O O O O O Hf O O Hf Hf O Hf O O O O Hf Hf Hf O Hf Hf Hf Hf O O O O O O Hf O O O O Hf Hf O O Hf O O O O O O O Ta O Gd Gd Ta O Ta O Gd O O O O O O Ta Gd", "tags": "010000111110011101010010010000100010011011011011111011111011000100110000112111222221222122211122112221212111111212222112121212211211222112112121111111111111111111111111", "positions_angstrom": [[1.488, 1.186, 6.801], [4.051, 1.409, 9.955], [5.208, 3.607, 6.145], [2.001, 6.512, 8.366], [0.108, 1.765, 7.496], [2.524, 10.424, 6.575], [0.372, 4.055, 11.496], [7.729, 9.497, 12.491], [5.701, 4.695, 12.143], [3.902, 0.543, 12.526], [6.203, 2.101, 12.141], [10.142, 4.735, 7.795], [2.964, 9.984, 8.094], [10.034, 10.098, 9.87], [4.315, 9.292, 9.98], [6.485, 9.794, 13.459], [0.076, 7.246, 5.002], [3.28, 8.77, 14.286], [6.92, 10.474, 6.014], [1.285, 0.025, 13.598], [5.449, 0.636, 6.348], [6.545, 5.991, 6.287], [5.246, 5.94, 11.136], [3.738, 6.014, 6.01], [5.057, 3.62, 7.762], [6.5, 3.71, 9.834], [7.717, 6.801, 5.531], [5.443, 2.107, 5.668], [2.614, 6.814, 5.177], [1.752, 9.341, 5.643], [2.422, 7.264, 9.73], [5.653, 4.68, 8.825], [9.348, 0.839, 6.986], [1.266, 7.563, 7.37], [8.819, 7.844, 10.008], [9.539, 5.99, 6.975], [3.376, 6.123, 7.595], [2.36, 8.785, 11.799], [9.484, 4.438, 10.861], [9.103, 8.836, 6.116], [2.006, 9.13, 13.328], [0.2, 1.876, 9.113], [10.342, 3.314, 7.015], [10.106, 1.395, 11.839], [6.653, 3.452, 11.426], [9.23, 7.217, 5.931], [3.156, 1.42, 11.34], [3.663, 7.69, 15.453], [4.552, 5.331, 9.812], [9.298, 4.493, 9.224], [0.29, 0.927, 10.451], [4.172, 0.146, 8.973], [3.367, 8.173, 10.713], [8.256, 3.625, 11.655], [9.165, 5.888, 11.57], [7.752, 7.825, 12.517], [8.108, 6.981, 11.147], [7.96, 9.428, 8.211], [1.831, 0.653, 10.775], [7.634, 9.952, 10.931], [6.523, 4.466, 5.719], [3.907, 4.44, 5.582], [3.986, 0.092, 5.828], [8.597, 9.407, 9.702], [1.427, 7.761, 5.753], [8.323, 10.082, 6.784], [6.683, 6.488, 10.617], [4.337, 7.166, 11.61], [5.176, 6.732, 5.82], [1.083, 5.178, 8.406], [6.45, 5.825, 7.937], [5.37, 0.556, 7.967], [7.553, 1.381, 19.782], [0.825, 8.498, 16.774], [7.499, 4.347, 22.176], [4.004, 10.283, 18.607], [5.421, 1.027, 13.619], [4.812, 2.776, 14.456], [7.5, 8.128, 23.555], [0.504, 6.881, 21.974], [3.999, 4.352, 22.186], [5.75, 5.463, 22.459], [3.998, 8.131, 23.561], [9.213, 7.48, 15.695], [5.75, 0.219, 22.468], [0.499, 4.352, 22.185], [9.249, 1.582, 23.948], [5.776, 0.673, 20.415], [2.248, 1.587, 23.955], [3.999, 2.883, 23.579], [5.75, 1.584, 23.946], [0.421, 6.994, 19.826], [7.415, 6.938, 19.737], [3.461, 5.116, 13.761], [2.25, 9.279, 23.992], [2.249, 4.031, 23.998], [0.205, 2.953, 18.467], [5.026, 6.876, 15.054], [9.246, 4.027, 23.997], [0.502, 9.606, 22.176], [3.992, 1.634, 21.992], [7.803, 5.812, 18.137], [2.248, 6.836, 23.939], [2.488, 0.887, 16.554], [7.498, 1.629, 21.99], [4.794, 2.338, 18.315], [8.428, 1.972, 14.028], [5.759, 5.822, 20.368], [3.694, 5.66, 18.363], [4.112, 2.359, 16.479], [4.792, 4.333, 16.335], [3.987, 6.882, 21.975], [5.687, 9.817, 17.43], [0.501, 8.129, 23.56], [5.751, 9.275, 23.987], [2.249, 0.225, 22.473], [7.499, 9.602, 22.169], [2.284, 3.4, 16.809], [7.021, 5.23, 14.494], [3.998, 9.606, 22.176], [2.23, 9.553, 17.82], [0.499, 2.882, 23.58], [3.952, 1.385, 19.842], [9.25, 6.832, 23.927], [0.651, 1.539, 19.881], [9.249, 5.463, 22.459], [2.249, 5.469, 22.464], [4.109, 6.919, 19.74], [9.248, 8.067, 19.232], [5.752, 4.029, 23.998], [7.043, 8.744, 16.489], [2.202, 0.346, 20.369], [5.748, 6.835, 23.926], [0.501, 1.634, 21.993], [7.499, 2.88, 23.576], [2.116, 5.683, 20.363], [8.072, 3.188, 19.239], [9.248, 9.272, 23.985], [5.258, 0.638, 15.896], [0.757, 1.898, 16.593], [9.251, 0.219, 22.468], [9.066, 9.828, 13.296], [7.498, 6.875, 21.972], [2.154, 4.453, 18.571], [9.974, 0.495, 15.78], [2.923, 2.863, 11.91], [5.786, 8.07, 19.112], [9.262, 5.638, 20.314], [9.142, 3.848, 16.595], [2.41, 6.701, 15.732], [0.183, 5.368, 14.531], [5.058, 4.77, 14.594], [2.413, 2.828, 19.767], [8.876, 4.018, 14.448], [7.183, 7.46, 14.803], [0.546, 7.059, 15.289], [2.146, 8.101, 19.3], [9.11, 4.476, 18.327], [0.582, 0.334, 18.216], [1.695, 4.002, 13.168], [0.861, 7.994, 13.742], [9.316, 0.655, 20.346], [0.399, 5.599, 18.278], [7.403, 0.204, 18.188], [0.53, 2.569, 14.57], [3.91, 8.598, 16.793], [9.998, 0.96, 13.773], [9.193, 9.322, 17.181]]}, "structure_after_r2SCAN": {"cell_angstrom": [10.5, 10.5, 29.0], "elements": "O O Si Si Si Si O Si O O O Si O O O O O O O O Si Si Si Si O O O O O O O Si O O O O O O Si O Si O O O Si Si Si Si O O Si Si Si O O O Si O O O O O O Si Si Si O O O O O O Hf O O O Hf O Hf O O Hf Hf O Hf O O O O Hf O Hf Hf O O O O O O O O O O O O O O O O Hf O O Hf Hf O Hf O O O O Hf Hf Hf O Hf Hf Hf Hf O O O O O O Hf O O O O Hf Hf O O Hf O O O O O O O Ta O Gd Gd Ta O Ta O Gd O O O O O O Ta Gd", "tags": "010000111110011101010010010000100010011011011011111011111011000100110000112111222221222122211122112221212111111212222112121212211211222112112121111111111111111111111111", "positions_angstrom": [[1.488, 1.186, 6.801], [4.045, 1.442, 9.909], [5.208, 3.607, 6.145], [2.001, 6.512, 8.366], [0.108, 1.765, 7.496], [2.524, 10.424, 6.575], [0.26, 4.126, 11.644], [7.707, 9.635, 12.428], [5.686, 4.71, 12.086], [3.83, 0.664, 12.496], [6.19, 2.102, 12.042], [10.142, 4.735, 7.795], [2.964, 9.984, 8.094], [10.108, 10.069, 9.771], [4.302, 9.318, 9.99], [6.413, 9.928, 13.324], [0.076, 7.246, 5.002], [3.296, 8.946, 14.263], [6.92, 10.474, 6.014], [1.262, 0.159, 13.498], [5.449, 0.636, 6.348], [6.545, 5.991, 6.287], [5.231, 5.983, 11.106], [3.738, 6.014, 6.01], [5.057, 3.62, 7.762], [6.522, 3.711, 9.789], [7.717, 6.801, 5.531], [5.443, 2.107, 5.668], [2.614, 6.814, 5.177], [1.752, 9.341, 5.643], [2.41, 7.266, 9.738], [5.653, 4.68, 8.825], [9.348, 0.839, 6.986], [1.266, 7.563, 7.37], [8.843, 7.85, 9.991], [9.539, 5.99, 6.975], [3.376, 6.123, 7.595], [2.33, 8.811, 11.803], [9.447, 4.496, 10.856], [9.103, 8.836, 6.116], [1.991, 9.247, 13.321], [0.19, 1.916, 9.097], [10.342, 3.314, 7.015], [10.012, 1.421, 11.693], [6.619, 3.466, 11.375], [9.23, 7.217, 5.931], [3.133, 1.512, 11.273], [3.7, 7.884, 15.445], [4.548, 5.336, 9.8], [9.302, 4.539, 9.234], [0.288, 0.922, 10.382], [4.172, 0.146, 8.973], [3.338, 8.208, 10.714], [8.212, 3.683, 11.618], [9.094, 5.928, 11.626], [7.747, 7.963, 12.452], [8.084, 7.05, 11.139], [7.96, 9.428, 8.211], [1.824, 0.702, 10.739], [7.707, 10.042, 10.86], [6.523, 4.466, 5.719], [3.907, 4.44, 5.582], [3.986, 0.092, 5.828], [8.649, 9.415, 9.666], [1.427, 7.761, 5.753], [8.323, 10.082, 6.784], [6.674, 6.529, 10.605], [4.347, 7.22, 11.575], [5.176, 6.732, 5.82], [1.083, 5.178, 8.406], [6.45, 5.825, 7.937], [5.37, 0.556, 7.967], [7.501, 1.865, 19.431], [0.858, 8.771, 16.803], [7.47, 4.834, 21.784], [4.008, 10.64, 18.402], [5.357, 1.142, 13.562], [4.747, 3.003, 14.238], [7.471, 8.614, 23.163], [0.475, 7.368, 21.581], [3.97, 4.839, 21.793], [5.721, 5.95, 22.067], [3.968, 8.617, 23.168], [9.242, 7.723, 15.703], [5.721, 0.706, 22.075], [0.47, 4.838, 21.793], [9.22, 2.068, 23.556], [5.761, 1.092, 20.068], [2.219, 2.073, 23.563], [3.97, 3.369, 23.187], [5.72, 2.07, 23.553], [0.433, 7.404, 19.425], [7.445, 7.346, 19.4], [3.566, 5.468, 13.577], [2.22, 9.766, 23.6], [2.22, 4.518, 23.606], [0.193, 3.43, 18.094], [5.071, 7.084, 15.044], [9.217, 4.514, 23.605], [0.473, 10.092, 21.783], [3.963, 2.12, 21.6], [7.766, 6.272, 17.759], [2.219, 7.323, 23.546], [2.516, 1.202, 16.354], [7.469, 2.116, 21.598], [4.94, 2.613, 18.009], [8.441, 2.174, 13.893], [5.747, 6.294, 20.007], [3.73, 6.071, 18.094], [4.136, 2.646, 16.226], [4.889, 4.549, 16.169], [3.958, 7.368, 21.582], [5.718, 10.166, 17.292], [0.472, 8.616, 23.168], [5.722, 9.762, 23.595], [2.22, 0.712, 22.081], [7.47, 10.088, 21.777], [2.322, 3.734, 16.443], [7.051, 5.462, 14.248], [3.968, 10.093, 21.783], [2.227, 9.966, 17.68], [0.47, 3.369, 23.188], [3.942, 1.816, 19.506], [9.221, 7.318, 23.535], [0.62, 2.042, 19.53], [9.22, 5.949, 22.067], [2.22, 5.956, 22.072], [4.153, 7.438, 19.353], [9.213, 8.494, 19.006], [5.723, 4.515, 23.606], [7.036, 9.115, 16.313], [2.16, 0.82, 20.0], [5.718, 7.321, 23.534], [0.472, 2.12, 21.6], [7.47, 3.367, 23.184], [1.939, 6.008, 19.948], [8.025, 3.652, 18.868], [9.219, 9.759, 23.593], [5.218, 0.887, 15.681], [0.807, 2.236, 16.34], [9.222, 0.706, 22.076], [8.989, 9.959, 13.331], [7.468, 7.362, 21.579], [2.162, 4.914, 18.146], [10.033, 0.781, 15.618], [2.902, 2.992, 11.757], [5.848, 8.543, 18.828], [9.28, 6.06, 19.918], [8.997, 4.221, 16.223], [2.463, 6.885, 15.765], [0.277, 5.554, 14.513], [5.137, 5.017, 14.423], [2.433, 3.254, 19.291], [8.964, 4.284, 13.992], [7.246, 7.672, 14.755], [0.56, 7.188, 15.401], [2.203, 8.509, 19.166], [9.063, 4.899, 17.908], [0.579, 0.773, 17.959], [1.844, 4.22, 13.132], [0.875, 8.152, 13.85], [9.28, 1.173, 19.974], [0.384, 6.08, 17.731], [7.411, 0.61, 17.913], [0.548, 2.759, 14.346], [3.92, 8.839, 16.767], [9.975, 1.118, 13.645], [9.179, 9.714, 16.999]]}, "run_times": ["melt and quench of 2 cells with the learned potential PET-MAD, 64 runs (168 atoms): 2,312 to 5,656 s each on 4 vCPUs (AMD EPYC, Intel Xeon).", "r²SCAN relaxation in VASP, 128 runs (168 atoms): 1,260 to 5,704 s each on 16 vCPUs (AMD EPYC, Intel Xeon).", "HSE06 single point in VASP, 4 runs (168 atoms): 2,047 to 4,325 s each on 16 vCPUs (AMD EPYC)."]}